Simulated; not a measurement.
{"formula": "Cu2ZnSiTeS3", "space_group": "Cm", "property": "Seebeck coefficient against doping and temperature", "of": {"carriers": "holes"}, "method": {"name": "Boltzmann equation at a constant relaxation time, on r²SCAN's bands with spin–orbit coupling", "program": "The DFT code and BoltzTraP2 26.3.1", "known_error": "In our only tests with gaps over 1 eV in r²SCAN, on three oxides and TiCoSb, whose gaps reach 2.2 eV, it fell short of all 14 measured coefficients, typically by a third."}, "notes": ["BoltzTraP2 interpolated the bands from 545 k-points that symmetry leaves distinct, and misses further points near the edges by about 1 meV.", "Each mass is that of one parabolic band with as many holes and the same conductivity or Seebeck coefficient.", "The values without an axis are for grains of all orientations side by side. In so low a symmetry the axes are the conductivity's principal ones, which are found anew at each doping and temperature.", "While one sign of carrier conducts, the coefficient depends on how the relaxation time changes with energy, and not on its length. The second set of values has scattering in proportion to the density of states, which in doped crystals missed measurements by more, nearly always falling short, and sometimes had the wrong sign.", "The highest power factor is sought among the dopings of 10¹⁷ to 10²¹ per cm³ that give the coefficient the carriers' own sign, and leave the Fermi level within 0.5 eV of the gap.", "Doping only moves the Fermi level in the static crystal's bands, which is crude at 10²¹ per cm³. Phonon drag and polarons are left out, and whether the crystal can be so doped or so heated isn't calculated.", "The remaining notes are on the crystal's structure and ground state.", "r²SCAN puts Cu's and Ag's filled d levels too high, so such a compound's gap is typically 0.6 to 1.1 eV too narrow, and can close."], "caution": "Some of these results are doubtful; see the notes after them.", "values": {"net_doping_per_cm3": [1e+18, 1e+19, 1e+20, 1e+21], "seebeck_coefficient_microvolt_per_K": {"300 K": [626, 428, 235, 67], "600 K": [700, 502, 304, 117], "900 K": [710, 542, 344, 152]}, "seebeck_coefficient_with_scattering_by_density_of_states_microvolt_per_K": {"300 K": [558, 362, 184, 50], "600 K": [658, 460, 266, 88], "900 K": [316, 500, 308, 118]}, "seebeck_coefficient_by_axis_microvolt_per_K": {"best conducting": {"300 K": [628, 430, 237, 69], "600 K": [702, 503, 306, 117], "900 K": [718, 540, 342, 148]}, "second": {"300 K": [620, 423, 229, 62], "600 K": [693, 495, 298, 112], "900 K": [684, 538, 341, 151]}, "third": {"300 K": [613, 415, 224, 54], "600 K": [699, 501, 305, 136], "900 K": [674, 575, 380, 208]}}, "conductivity_over_relaxation_time_1e18_per_ohm_m_s": {"300 K": [0.032, 0.32, 3.1, 27], "600 K": [0.028, 0.28, 2.7, 24], "900 K": [0.024, 0.24, 2.4, 21]}, "conductivity_over_relaxation_time_by_axis_1e18_per_ohm_m_s": {"best conducting": {"300 K": [0.073, 0.73, 7.2, 64], "600 K": [0.065, 0.65, 6.4, 57], "900 K": [0.057, 0.56, 5.6, 50]}, "second": {"300 K": [0.016, 0.16, 1.5, 12], "600 K": [0.013, 0.13, 1.3, 11], "900 K": [0.011, 0.11, 1.1, 9.4]}, "third": {"300 K": [0.0058, 0.058, 0.56, 4.0], "600 K": [0.0047, 0.047, 0.46, 3.8], "900 K": [0.0046, 0.044, 0.43, 4.1]}}, "undoped_seebeck_coefficient_microvolt_per_K": {"600 K": -525, "900 K": -366}, "undoped_seebeck_coefficient_with_scattering_by_density_of_states_microvolt_per_K": {"600 K": -944, "900 K": -625}, "undoped_seebeck_coefficient_by_axis_microvolt_per_K": {"best conducting": {"600 K": -293, "900 K": -238}, "second": {"600 K": -737, "900 K": -506}, "third": {"600 K": -896, "900 K": -602}}, "undoped_conductivity_over_relaxation_time_1e18_per_ohm_m_s": {"600 K": 9.1e-05, "900 K": 0.0075}, "undoped_conductivity_over_relaxation_time_by_axis_1e18_per_ohm_m_s": {"best conducting": {"600 K": 0.00015, "900 K": 0.013}, "second": {"600 K": 7.2e-05, "900 K": 0.0055}, "third": {"600 K": 5.2e-05, "900 K": 0.0039}}, "undoped_carriers_of_each_sign_per_cm3": {"600 K": 770000000000000.0, "900 K": 7.4e+16}, "fermi_level_below_the_valence_band_top_eV": {"300 K": [-0.12, -0.06, 0.01, 0.12], "600 K": [-0.3, -0.18, -0.05, 0.11], "900 K": [-0.5, -0.32, -0.14, 0.08]}, "conductivity_mass_in_electron_masses": {"300 K": [0.89, 0.89, 0.91, 1.1], "600 K": [1.0, 1.0, 1.0, 1.2], "900 K": [1.2, 1.2, 1.2, 1.3]}, "seebeck_mass_in_electron_masses": {"300 K": [2.8, 2.8, 2.8, 2.3], "600 K": [2.5, 2.5, 2.5, 2.2], "900 K": [2.3, 2.3, 2.2, 2.1]}, "highest_power_factor_over_relaxation_time_1e10_W_per_m_K2_s": {"300 K": 20, "600 K": 37, "900 K": 50}, "doping_at_that_power_factor_per_cm3": {"300 K": 3e+20, "600 K": 5e+20, "900 K": 7e+20}, "seebeck_coefficient_at_that_power_factor_microvolt_per_K": {"300 K": 160, "600 K": 174, "900 K": 177}, "gap_of_these_bands_eV": 1.17}, "structure": {"cell": {"a": 7.723, "b": 7.565, "c": 6.612, "beta": 124.77}, "sites": [["Cu", "4b", 0, 0.2187, 0], ["Zn", "2a", 0.4912, 0, 0.46], ["Si", "2a", 0.9632, 0, 0.4617], ["Te", "2a", 0.3554, 0, 0.7403], ["S", "2a", 0.8618, 0, 0.7052], ["S", "4b", 0.3581, 0.2681, 0.2246]], "relaxed_in": "r²SCAN", "starting_structure": "a calculated one from the Open Quantum Materials Database"}, "ground_state": {"method": "r²SCAN", "program": "dft", "energy_above_hull_meV_per_atom": 50, "magnetic_order": "none"}, "notes_on_the_results": {"notes": ["The undoped crystal's own electrons and holes change the coefficient by 10 μV/K or more up to 10¹⁸ per cm³ at 900 K, and the second set's often at heavier doping and lower temperature too. Those values hang on the gap, and on giving electrons and holes the same relaxation time. r²SCAN usually makes a gap too narrow. HSE06 gives these bands a gap of 1.84 eV.", "The bands have a gap of 1.17 eV, against a gap of 1.17 eV without spin–orbit coupling.", "Within 0.3 eV of their top, the valence bands have maxima at a point near k = (0.67, 0, −0.17) (2 valleys) and at Γ (one valley, 0.23 eV lower). Here k is in the reciprocal axes of the conventional cell. Valleys with a barrier of under 15 meV between them count as one.", "The undoped values hang on the gap, and the coefficient above all on the assumption that electrons and holes have the same relaxation time. At 600 and 900 K they hold only for a perfect crystal, since a real one's defects can outnumber so few carriers. At 600 K the coefficient can be tens of μV/K off, since the sums count no state over 18 kT from the Fermi level. At 300 K the gap is too wide for the sums to give them."]}, "run_times": {"this_property": ["r²SCAN+SOC single point with band energies, 3 runs (8 atoms, 60 k-points): from 20 s (bands at 72 k-points) to 47 s (bands at 247 k-points) on 16 vCPUs (AMD EPYC), summing to 1.8 min.", "r²SCAN+SOC single point with band energies (8 atoms, 60 k-points, bands at 5 k-points): 21 s on 4 vCPUs (AMD EPYC).", "BoltzTraP2, band interpolation and Boltzmann transport (8 atoms, 12 bands, 545 irreducible k-points): 36 s on 4 vCPUs (AMD EPYC).", "BoltzTraP2, band interpolation and search for valleys (8 atoms, 12 bands, 545 irreducible k-points): 27 s on 4 vCPUs (AMD EPYC).", "Together these used 34 vCPU-minutes."]}}